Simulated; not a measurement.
{"formula": "NaTlNiF6", "space_group": "P-31c", "property": "lattice thermal conductivity", "of": {"temperature_K": 300}, "method": {"name": "the phonons' Boltzmann equation with three-phonon, four-phonon and isotope scattering but none by spins, and wave-like tunnelling between branches, on forces from r²SCAN+U", "program": "The DFT code, phono3py 4.13 and FourPhonon 1.3, with our own scripts for the force constants", "known_error": "In our test of r²SCAN near 300 K on 7 crystals with such strongly damped phonons, it was typically a factor of 1.4 from the measured value, and mostly too low. None of those was a metal or a magnet, or held hydrogen."}, "notes": ["The crystal is taken as perfectly ordered, and any mixing of its elements on one kind of site, as in a solid solution, would usually lower the conductivity, and greatly if their masses differ widely.", "The conductivity is a mean over directions, for the perfect lattice as it is at 0 K, whether or not that survives to this temperature.", "The force constants were fitted to the forces in 78 randomly displaced supercells, with Born charges found by perturbation theory with PBEsol+U, on the crystal as relaxed in that, with a U of 6.2 eV on Ni.", "The forces are those of the ferromagnetic state that was calculated, at 0 K. Heat that the spins carry is left out, and so is their scattering of phonons. That scattering would lower the lattice's part, above all where the spins are disordered. In our test at 300 K, MnF₂, MnO and MnTe, and NiO and Fe₂O₃ with a U, came out at 0.7 to 1.4 times their measured conductivities, but Cr₂O₃ at 3.4 times.", "The strongest bonds set the cubic forces' share, which says little of a loosely held atom.", "The carriers' medians are weighted by the heat that each mode carries, and that of the free path needn't be the product of the other two. These medians follow whichever modes still carry the heat, so more scattering can raise them.", "Branches are counted from the lowest at each wavevector.", "The phonons' mesh has 405 wavevectors, and a listed mode's share of the heat is that of all its equivalent wavevectors together. The modes nearest Γ also stand for the longer waves that the mesh misses, so their shares, and those of the lowest frequencies, depend on the mesh.", "Tunnelling between branches is in the conductivity, and is left out of the shares of the heat and of the medians.", "The heat capacity and the diffusivity too are the vibrations' alone.", "Wavevectors q are in the reciprocal axes of the conventional cell.", "The vibrations are calculated without spin–orbit coupling, which can shift them with such heavy atoms.", "The remaining notes are on the crystal's structure and ground state.", "In our tests on five chlorides and bromides, the gap in r²SCAN with a U was up to 1.5 eV too narrow. We have tested no fluoride, whose gap may be several eV too narrow.", "r²SCAN+U can choose the wrong magnetic order, or give one to a crystal that really has none."], "caution": "Some of these results are doubtful; see the notes after them.", "structure": {"cell": {"a": 5.538, "c": 9.329}, "sites": [["Na", "2b", 0, 0, 0], ["Tl", "2c", "1/3", "2/3", 0.25], ["Ni", "2d", "2/3", "1/3", 0.25], ["F", "12i", 0.0237, 0.3647, 0.6342]], "relaxed_in": "r²SCAN+U (U = 2.4 eV on Ni)", "starting_structure": "a calculated one from the Alexandria database"}, "values": {"conductivity_W_per_m_K": 1.7, "conductivity_by_axis_W_per_m_K": {"a": 1.9, "b": 1.9, "c": 1.2}, "isotopically_pure_conductivity_W_per_m_K": 1.7, "conductivity_in_100_nm_grains_W_per_m_K": 1.5, "conductivity_by_axis_within_one_100_nm_grain_W_per_m_K": {"a": 1.7, "b": 1.7, "c": 1.0}, "frequency_below_which_heat_is_carried_in_100_nm_grains_cm-1": {"50%": 56, "90%": 172}, "percent_of_heat_by_the_lowest_three_branches_in_100_nm_grains": 45, "lattice_thermal_diffusivity_mm2_per_s": 0.64, "isochoric_heat_capacity_MJ_per_m3_K": 2.63, "heat_carriers": {"median_free_path_nm": 10, "median_speed_km_per_s": 1.6, "median_lifetime_ps": 6.1, "percent_of_heat_capacity_that_carries_half_the_heat": 1.3}, "frequency_below_which_heat_is_carried_cm-1": {"50%": 45, "90%": 157}, "percent_of_heat_by_frequency_cm-1": {"0 to 50": 53, "50 to 100": 28, "100 to 150": 8, "150 to 200": 5, "200 to 250": 2, "250 to 300": 1, "over 300": 4}, "percent_of_heat_by_branch": {"1": 15, "2": 14, "3": 22, "4": 2, "5": 11, "6": 9, "7 to 54": 27}, "modes_that_carry_the_most_heat": [{"branch": 3, "at": "q = (1/9, 0, 0)", "equivalent_wavevectors": 6, "frequency_cm-1": 33, "speed_km_per_s": 4.1, "lifetime_ps": 15, "percent_of_heat": 8.2}, {"branch": 1, "at": "q = (1/9, 0, 1/5)", "equivalent_wavevectors": 12, "frequency_cm-1": 17, "speed_km_per_s": 1.6, "lifetime_ps": 31, "percent_of_heat": 4.6}, {"branch": 3, "at": "q = (1/9, 0, 1/5)", "equivalent_wavevectors": 12, "frequency_cm-1": 38, "speed_km_per_s": 3.5, "lifetime_ps": 6.7, "percent_of_heat": 4.5}, {"branch": 2, "at": "q = (1/9, 0, 0)", "equivalent_wavevectors": 6, "frequency_cm-1": 16, "speed_km_per_s": 2.1, "lifetime_ps": 21, "percent_of_heat": 2.9}, {"branch": 2, "at": "q = (1/9, 0, 1/5)", "equivalent_wavevectors": 12, "frequency_cm-1": 21, "speed_km_per_s": 1.9, "lifetime_ps": 14, "percent_of_heat": 2.7}, {"branch": 1, "at": "q = (1/9, 0, 0)", "equivalent_wavevectors": 6, "frequency_cm-1": 15, "speed_km_per_s": 1.9, "lifetime_ps": 23, "percent_of_heat": 2.6}, {"branch": 3, "at": "q = (0, 0, 1/5)", "equivalent_wavevectors": 2, "frequency_cm-1": 18, "speed_km_per_s": 2.4, "lifetime_ps": 38, "percent_of_heat": 2.4}, {"branch": 2, "at": "q = (2/9, −1/9, 1/5)", "equivalent_wavevectors": 6, "frequency_cm-1": 30, "speed_km_per_s": 1.8, "lifetime_ps": 24, "percent_of_heat": 1.7}], "heat_capacity_weighted_anharmonic_linewidth_percent_of_frequency": 4.3, "cubic_forces_at_classical_thermal_displacements_percent_of_harmonic": 22, "four_phonon_percent_of_heat_carrying_phonons_scattering": 12, "tunnelling_percent_of_conductivity": 18}, "ground_state": {"method": "r²SCAN+U", "program": "dft", "energy_above_hull_meV_per_atom": 32, "magnetic_order": "ferromagnetic", "kind_of_order_is_decided_in_this_method": false}, "notes_on_the_results": {"notes": ["The conductivity would be 12% higher without four-phonon scattering, and unchanged in the relaxation-time approximation.", "Our own correction for the longest sound waves, which phono3py's mesh samples poorly, gives 11% of the conductivity.", "The grains' walls are taken to scatter every phonon. The conductivity in grains includes 0.30 W/(m K) of tunnelling, which was calculated again with the walls' scattering added to the modes' widths. The values by axis within one grain include tunnelling.", "Tunnelling isn't calculated again for the mean values without four-phonon scattering and with one isotope of each element, but is held at 0.30 W/(m K).", "By the fitted force constants, the lowest optical mode at Γ is 47 cm⁻¹, moving the atoms mostly along c, with 87% of its kinetic energy on Tl and 12% on F; and the lowest mode of the waves that double the cell, at M, is 29 cm⁻¹, moving the atoms mostly along c, with 82% of its kinetic energy on Tl and 12% on F. Under 40 cm⁻¹ the fit can be off by tens of cm⁻¹, and can hide a weak instability. A mode can be low because its atoms are heavy, so these shares needn't show which atom is held most loosely.", "At 300 K its phonons are strongly damped. Heat then also shifts their frequencies, which is left out, and can change the value by a third or more.", "A separate calculation of its harmonic spectrum, by frozen waves, found no imaginary mode at its own wavevectors.", "The remaining notes are on the crystal's structure and ground state.", "The magnetic order is undecided, since the lowest states are too close to rank with confidence."]}, "run_times": {"this_property": ["Drawing of randomly displaced supercells: 3 s on 4 vCPUs (AMD EPYC).", "r²SCAN+U single point, 82 runs (spin-polarised): from 9 s (54 atoms, 6 k-points) to 2.0 min (90 atoms, 2×2×2 k-mesh) on 16 vCPUs, summing to 48 min.", "PBEsol+U single point, 2 runs (18 atoms, spin-polarised): 8 s (48 k-points) and 16 s (196 k-points) on 4 vCPUs (Intel Xeon 6975P-C).", "PBEsol+U relaxation (18 atoms, 48 k-points, spin-polarised, 6 steps): 35 s on 4 vCPUs (Intel Xeon Platinum 8124M).", "PBEsol+U single point with band energies, 2 runs (18 atoms, 196 k-points, spin-polarised): 18 s (bands at 15 k-points) and 41 s (bands at 53 k-points) on 4 vCPUs.", "PBEsol+U DFPT permittivity and Born charges with their ground state (18 atoms, 75 k-points, further k-points of its own for the field's response, spin-polarised): 2.4 min on 4 vCPUs (Intel Xeon Platinum 8124M).", "phono3py and FourPhonon, phonon Boltzmann transport with three-phonon scattering and randomly sampled four-phonon processes, after a fit of force constants to given forces (18 atoms, 405 three-phonon q-points): 3.6 min on 16 vCPUs (AMD EPYC).", "Together these used 14 vCPU-hours."]}}